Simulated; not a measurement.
{"formula": "FrTlMnCl4", "space_group": "P2_1/m", "property": "magnetic ordering temperature, exchange couplings and magnons", "method": {"name": "r²SCAN+U+rVV10 (U = 1.7 eV on Mn) fit to collinear orders' energies, with a classical Monte Carlo", "program": "The DFT code and UppASD 6.0.2", "known_error": "On oxides and fluorides with a U it was mostly too low, and came within a quarter of the measured ordering temperature for 7 of 9 in our first test but only 1 of 11 in a second, where it gave 0.1 to 2 times the measured one, and it was far too high for a ferromagnetic iodide."}, "notes": ["These values belong to the calculated collinear order, which may well not be the real one, and another order would have others.", "The couplings are from the energies of collinear orders, with the relaxed crystal held. 15 runs were made, in cells of up to 28 atoms. The k-meshes have 12 to 24 points.", "The model leaves out anisotropy, which can hold a collinear order against a small gain.", "The Curie–Weiss temperature is much rougher than an ordering temperature, and can have the wrong sign where couplings compete.", "A coupling's neighbours are the number of such pairs that an atom of its first site has, on average.", "With the same couplings, quantum spins S would have mean-field and Curie–Weiss temperatures (S + 1)/S times as large as these classical ones.", "With a U the couplings and magnons may still be too strong. Classical spins order too low, which can hide that in the temperature.", "The values leave out spin–orbit coupling.", "The remaining notes are on the crystal's structure and ground state.", "Nearly all the compounds of Fr from which the hull is built are copies of like elements' compounds, so a missing competing phase is likelier than usual.", "In our tests on five chlorides and bromides, the gap in r²SCAN with a U was up to 1.5 eV too narrow.", "With spin–orbit coupling a gap in r²SCAN+U+rVV10 is usually too narrow, so it needn't be nearer the real one than the gap without.", "r²SCAN+U+rVV10 can choose the wrong magnetic order, or give one to a crystal that really has none."], "caution": "Some of these results are doubtful; see the notes after them.", "values": {"neel_temperature_K": null, "mean_field_temperature_K": null, "curie_weiss_temperature_K": -4.3, "model_keeps_the_order": false, "magnon_bandwidth_meV": null, "mean_spins_with_what_they_induce_μB": {"Mn": 5.0}, "chief_couplings": [{"pair": "Mn–Mn", "distance_Å": 5.86, "neighbours": 2, "spins": "opposed", "J_meV": -0.12}, {"pair": "Mn–Mn", "distance_Å": 6.39, "neighbours": 2, "spins": "parallel", "J_meV": 0.03}, {"pair": "Mn–Mn", "distance_Å": 6.58, "neighbours": 2, "spins": "opposed", "J_meV": -0.07}, {"pair": "Mn–Mn", "distance_Å": 6.67, "neighbours": 2, "spins": "opposed", "J_meV": -0.23}, {"pair": "Mn–Mn", "distance_Å": 7.24, "neighbours": 2, "spins": "parallel", "J_meV": -0.16}]}, "structure": {"cell": {"a": 6.395, "b": 7.236, "c": 10.335, "beta": 114.18}, "sites": [["Fr", "2e", 0.1553, 0.25, 0.4061], ["Tl", "2e", 0.3239, 0.25, 0.9834], ["Mn", "2e", 0.6742, 0.25, 0.7912], ["Cl", "2e", 0.8815, 0.25, 0.0412], ["Cl", "2e", 0.8893, 0.25, 0.6555], ["Cl", "4f", 0.5612, 0.4861, 0.2637]], "relaxed_in": "r²SCAN+U+rVV10 (U = 1.7 eV on Mn)", "starting_structure": "a guess, made by putting other elements into another crystal's structure, with its cell estimated from like compounds, by learned potentials and a fit to DFT's volumes"}, "ground_state": {"method": "r²SCAN+U+rVV10", "program": "dft", "energy_above_hull_meV_per_atom": 53, "magnetic_order": "antiferromagnetic"}, "notes_on_the_results": {"notes": ["They are fitted to E = −Σ J e·e over pairs of unit vectors, so a positive J favours parallel spins. There are 6 couplings, out to 9.0 Å, which take in those of longer bonds. Of the couplings, 1 is too small to tell from none, and taken as none. The fit misses the energies by 0.01 meV per spin, where those energies span 0.85 meV per spin.", "All of one atom's couplings add up to: Mn +0.58 meV. In such a sum each counts as positive where it favours this order. In the model, parallel spins lie 0.84 meV per spin above this order, with the structure held.", "Cooled in UppASD, the model ends in a spiral or canted state, 0.04 meV per spin below this order. That gain is 12.0% of the cooled state's energy. In that state the Mn–Mn pairs at 6.67 Å that are opposed in this order have a mean cosine of −0.66, and the Mn–Mn pairs at 7.24 Å that are parallel in this order have a mean cosine of −0.14.", "In a classical Monte Carlo (UppASD) the cooled state orders at 1.3 K, against 2.5 K in mean field. Since that state isn't the collinear order that was calculated, neither of its temperatures is given as a value.", "The remaining notes are on the crystal's structure and ground state.", "The crystal's relaxation moved far from the starting structure."]}, "run_times": {"this_property": ["r²SCAN+U+rVV10 single point, 2 runs (14 atoms, 24 k-points, spin-polarised): 90 s to 2.0 min each on 4 vCPUs (Intel Xeon).", "r²SCAN+U+rVV10 single point, 13 runs (28 atoms, 12 k-points, spin-polarised): 20 to 74 s each on 16 vCPUs, summing to 9.8 min.", "UppASD, classical Heisenberg Monte Carlo temperature scan with the model's ground state (2 spins and 10 couplings per cell, supercells of some thousands of spins): 14 s on 16 vCPUs (Intel Xeon).", "Together these used 2.9 vCPU-hours."]}}